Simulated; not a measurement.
{"step": "CH3OH* → CH3O* + H*", "face": "RhAl(110)", "about": "Part of a network of reactions for the thermal atomic layer deposition of RhAl on itself. The slab was cut from the crystal at rev-vdW-DF2's lattice (a = 2.990 Å), and is 6.4 Å thick, with its lowest 50% of atoms held and Al and Rh outermost. In rev-vdW-DF2 it had the lowest surface energy of 8 endings of 5 low-index faces that aren't polar, each in its smallest cell, at chemical potentials midway between those of the film's equilibria with its two neighbouring solids. In rev-vdW-DF2's tests of this slab with Cl, CO and an adatom, a finer k-mesh than the energies' moved an energy of adsorption by up to 0.04 eV (2.3%), a wider cell (where the site was the same) by 0.009 eV (0.5%), and more held layers by 0.06 eV (3.7%), where the percentages are of those energies' mean size.", "method": "Plane-wave PAW DFT in our DFT code. rev-vdW-DF2 made the structures and vibrations, from starts that learned potentials proposed, and r²SCAN+rVV10, optB88-vdW and RPBE are single points on those structures. optB88-vdW is close kin to rev-vdW-DF2, so their agreement shows little, and RPBE has no dispersion, so it binds large fragments too weakly. A star marks what is adsorbed. Each fragment is alone in its cell on a clean face, where a film that grows is crowded and rough. Energies are electronic, with no zero-point energy unless they say so. The slab is Al32Rh32, with its lowest 32 atoms held, in a cell of 1.01 nm² by 22.5 Å, with a dipole correction. Its k-mesh is 2×2 shifted for structures and 3×3 for energies, which are extrapolated from a Gaussian smearing of 0.2 eV. Each energy had a search for lower electronic states. rev-vdW-DF2's also tested for a magnet, and the other methods have spin only where it found one. Wavenumbers are with the slab held still, so by the reduced mass the stretch of a bond to one of its atoms is too low, by up to about half where that atom is much the lighter. Reactants and products are each at their lowest found, and apart, from runs that aren't among those timed here. Free molecules and solids were relaxed in rev-vdW-DF2 too, in cells and meshes of their own, and each method has one cutoff for them and the slab. Atoms count as bonded within 1.22 times the sum of their covalent radii plus 0.1 Å, and hollows of different stacking aren't told apart.", "search": "The learned potential PET-MAD began 18 scans and 40 guesses with the bonds half made, and refined the lowest, which it also tried at 24 other places. Another learned potential climbed from 32 copies of the lowest tops. DFT tried 4 of the lowest paths, and a lower one may exist. Moves between sites and conformers are taken to be faster than the step. One calculator jumped between all these structures, which is the likely cause of any warning on its trajectory's energy.", "known_errors": ["Against 15 barriers of small molecules on Ru, Rh, Ir and NiAl, derived from measurements (three are those of functionals that match molecular beams, one of them RPBE), the mean absolute error was 0.41 eV (46% of the mean size) in rev-vdW-DF2, 0.50 (55%) in r²SCAN+rVV10, 0.35 (39%) in optB88-vdW and 0.16 (18%) in RPBE. On average rev-vdW-DF2 put the 7 from the gas 0.56 eV (77%) too low, the 5 splittings on the surface 0.29 eV (31%) too low and the 3 recombinations 0.28 eV (22%) too high. In rev-vdW-DF2, 29 differences between them of over 0.2 eV (0.87 on average) were 58% off, and 86% had the right sign. So rev-vdW-DF2 missed our pass mark (0.2 eV and 25%, with differences under 50% off and 85% right in sign). RPBE met it. Trends between faces are barely tested. No measured case had a halogen, a precursor or a large ligand, or was on Mo or a silicide.", "A random 162 steps were searched again on PET-MAD alone, about three times as hard and from another seed. In rev-vdW-DF2 its top was over 0.1 eV lower (about 14% of a typical barrier) in 24, and that much higher in 11. Only 10 of the lower ones were converged saddles that lead to the products, and those were at most 0.5 eV lower.", "As a test of the program alone, VASP made r²SCAN+rVV10 single points on the same structures for 1099 steps of smaller fragments without spin. Its barriers differed from our DFT code's by a mean 0.004 eV (0.6% of their mean size), and by at most 0.03."], "outcome": "The top is a saddle that was converged on DFT's forces, with a negative curvature along its mode. DFT relaxations from its two sides gave the structures before and after it. Those could stop at 0.05 eV/Å, so either may be a shelf and no true minimum.", "top_above_the_reactants_eV": {"rev-vdW-DF2": 0.49, "r²SCAN+rVV10": 0.54, "optB88-vdW": 0.5, "RPBE": 0.59, "range": "0.10 eV, 19% of their mean size (0.05 eV without RPBE)"}, "top_above_the_free_molecule_eV": {"rev-vdW-DF2": -0.22, "r²SCAN+rVV10": -0.23, "optB88-vdW": -0.25, "RPBE": 0.42, "range": "0.67 eV, 239% of their mean size (0.03 eV without RPBE)", "signs": "differ, but only by RPBE's"}, "reaction_energy_eV": {"rev-vdW-DF2": -0.7, "r²SCAN+rVV10": -0.8, "optB88-vdW": -0.7, "RPBE": -0.43, "range": "0.37 eV, 56% of their mean size (0.10 eV without RPBE)", "signs": "agree"}, "rates": {"about": "By transition-state theory, at kT/h over the highest in free energy of the top and the two sides, with no tunnelling, diffusion or count of equivalent paths. Where two fragments meet, a constant is per site, and is to be multiplied by both coverages. The adsorbate's atoms vibrate harmonically on a rigid slab, with imaginary modes and those under 50 cm⁻¹ raised to that, which understates the entropy of what is loosely bound.", "°C": [200, 300, 400], "forward": {"rev-vdW-DF2_zero_point_change_to_the_top_eV": -0.2, "rev-vdW-DF2_prefactor_over_the_top_at_300_°C_per_s": "2.2e+12", "log10_rate_constant_per_s": {"rev-vdW-DF2": [9.2, 9.8, 10.2], "r²SCAN+rVV10": [8.6, 9.3, 9.8], "optB88-vdW": [9.1, 9.7, 10.2], "RPBE": [8.1, 8.9, 9.5], "range": [1.1, 0.9, 0.7], "range_without_RPBE": [0.6, 0.5, 0.4]}}, "backward": {"rev-vdW-DF2_zero_point_change_to_the_top_eV": -0.05, "rev-vdW-DF2_prefactor_over_the_top_at_300_°C_per_s": "1.6e+13", "log10_rate_constant_per_s": {"rev-vdW-DF2": [1.0, 3.2, 4.7], "r²SCAN+rVV10": [-0.7, 1.8, 3.5], "optB88-vdW": [1.0, 3.2, 4.7], "RPBE": [2.9, 4.7, 6.0], "range": [3.6, 2.9, 2.5], "range_without_RPBE": [1.7, 1.4, 1.2]}}, "from_the_gas": {"about": "Of an ideal gas that is trapped at every collision, and then either leaves or takes this step, on 15 sites a nm².", "collisions_per_site_and_s_at_10_Pa": [14000.0, 13000.0, 12000.0], "log10_chance_per_collision": {"rev-vdW-DF2": [-0.3, -0.6, -0.9], "r²SCAN+rVV10": [-0.2, -0.5, -0.7], "optB88-vdW": [-0.1, -0.4, -0.6], "RPBE": [-6.7, -6.0, -5.6], "range": [6.6, 5.6, 5.0], "range_without_RPBE": [0.2, 0.2, 0.3]}}}, "in_rev-vdW-DF2": {"apart": {"CH3OH*": "O to 1 Al", "CH3O*": "O to 2 Al and 1 Rh", "H*": "H to 1 Al and 2 Rh"}, "along_the_path": {"before": {"eV_against_the_top_on_the_structures_mesh": -0.46, "parting_O5–H6_Å": 0.98, "bonded": "O to 1 Al"}, "top": {"eV_against_the_top_on_the_structures_mesh": 0.0, "parting_O5–H6_Å": 1.39, "bonded": "O to 1 Al; H to 1 Rh"}, "after": {"eV_against_the_top_on_the_structures_mesh": -0.91, "parting_O5–H6_Å": 2.91, "bonded": "O to 1 Al and 1 Rh; H to 1 Rh"}}, "at_the_top": {"bonds_to_the_slab_Å": {"O5–Al(s)": [1.86], "H6–Rh(s)": [1.79]}, "own_bonds_Å": {"C1–H2": 1.1, "C1–H3": 1.11, "C1–H4": 1.1, "C1–O5": 1.43}, "bader_charge_e": -0.5, "bader_charges_e": {"C1": 0.47, "H2": 0.02, "H3": 0.01, "H4": 0.02, "O5": -1.19, "H6": 0.17}, "work_function_eV": {"clean": 5.05, "with_it": 4.73}, "d_band_centre_of_the_bonded_atoms_when_clean_eV": -1.61, "largest_move_of_a_slab_atom_Å": 0.24, "wavenumbers_cm-1": "921i 58 97 146 174 267 410 653 986 1045 1129 1147 1405 1429 1437 2876 2969 3010", "structure_Å": "C1 0.00 0.00 3.04; H2 0.52 0.35 3.93; H3 0.44 -0.96 2.70; H4 -1.06 -0.16 3.27; O5 0.11 0.99 2.01; H6 1.34 1.02 1.36; Al(s) -0.42 0.79 0.24; Rh(s) 2.23 0.78 -0.17"}}, "notes": ["No barrier was sought between the gas and its adsorbed state."], "run_times": ["a search for a fragment's poses with the learned potential PET-MAD (70 atoms): 177 s on 16 vCPUs (Intel Xeon).", "a search for a step's saddles with the learned potential PET-MAD (70 atoms): 426 s on 16 vCPUs (AMD EPYC).", "rev-vdW-DF2 search for a saddle and its ends in our DFT code, with the learned potential PET-MAD choosing the steps, 2 runs (70 atoms): 839 to 1,043 s each on 16 vCPUs (Intel Xeon).", "rev-vdW-DF2 relaxation of a slab in our DFT code (64 atoms): 21 s on 16 vCPUs (AMD EPYC).", "rev-vdW-DF2 single point on a slab in our DFT code, with a search for lower electronic states, 3 runs (64 to 70 atoms): 12 to 150 s each on 16 vCPUs (AMD EPYC).", "r²SCAN+rVV10 single point on a slab in our DFT code, with a search for lower electronic states, 2 runs (64 to 70 atoms): 55 to 185 s each on 16 vCPUs (AMD EPYC, Intel Xeon).", "optB88-vdW single point on a slab in our DFT code, with a search for lower electronic states, 2 runs (64 to 70 atoms): 19 to 83 s each on 16 vCPUs (AMD EPYC, Intel Xeon).", "RPBE single point on a slab in our DFT code, with a search for lower electronic states, 2 runs (64 to 70 atoms): 16 to 22 s each on 16 vCPUs (AMD EPYC).", "searches for saddles and their ends with a learned potential, and not DFT (70 atoms): 15 s on one shared H100.", "rev-vdW-DF2 force constants of an adsorbate by finite differences in our DFT code (70 atoms): 767 s on 16 vCPUs (Intel Xeon)."]}